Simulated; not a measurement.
{"formula": "AgSnO(AsO4)", "space_group": "C2/c", "property": "point defect", "of": {"defect": "Sn on As's site"}, "method": {"name": "r²SCAN supercell at one k-point, searched from several starting structures in PBEsol, corrected for its size, and set against HSE06's band edges", "program": "VASP 6.6.1, with our DFT code for the band edges and the permittivity, and pydefect 0.10.1 for the correction", "known_error": "This sort of defect wasn't checked systematically, but donors' levels deeper than 0.1 eV were 0.4 eV from measured ones on average, and anion vacancies' 0.6 eV, and localised holes were up to 0.8 eV too deep; formation energies were 0.5 eV off for Schottky and Frenkel pairs, nearly all in halides, and a like calculation of neutral oxygen vacancies was 0.8 eV off."}, "notes": ["Charges from +1 to −1 were calculated, in a supercell of 80 atoms whose images lie 10.4 Å apart. There, at one mean-value k-point, away from Γ, VASP relaxed ten defect structures with PBEsol, and then, with r²SCAN, the best at each charge that the defect held. A relaxation stops, often at its first step in the second functional, once it is predicted to gain under 4 meV more in the first or 8 meV in the second, and that gain is counted. One that runs out of steps may have up to 50 meV left. The size correction (after Kumagai and Oba) uses a static permittivity of 9.2 to 11.6 by axis.", "Only the nearest neighbours are listed, so longer bonds may be left out.", "The remaining notes are on the crystal's structure and ground state.", "r²SCAN puts Cu's and Ag's filled d levels too high, so such a compound's gap is typically 0.8 to 1.5 eV too narrow, and can close."], "caution": "Some of these results are doubtful; see the notes after them.", "structure": {"cell": {"a": 6.998, "b": 9.05, "c": 7.32, "beta": 114.95}, "sites": [["Ag", "4e", 0, 0.3321, 0.25], ["Sn", "4a", 0, 0, 0], ["As", "4e", 0, 0.6819, 0.25], ["O", "4e", 0, 0.0788, 0.25], ["O", "8f", 0.1032, 0.2114, 0.6235], ["O", "8f", 0.1838, 0.4315, 0.9159]], "relaxed_in": "r²SCAN", "starting_structure": "a calculated one from the Alexandria database"}, "values": {"host_band_gap_eV": 2.3, "stable_charges": [0, -1], "further_charges_may_be_stable": true, "transition_levels": [{"charges": "0/-1", "above_valence_band_eV": 1.24, "below_conduction_band_eV": 1.06, "kind": "hole localised at the defect"}], "formation_energy_with_fermi_level_at_valence_band_top_eV": {"0": 2.44, "-1": 3.68}, "formation_energy_with_fermi_level_in_mid_gap_eV": 2.44, "growth_for_these_energies": {"chemical_potentials_from_elements_at_0_K_eV": {"Sn": -3.51, "As": -1.85}, "in_equilibrium_with": ["elemental Ag", "solid SnO₂ from the Materials Project", "solid SnAs₂O₇ (structure by analogy)", "solid Ag₃AsO₄ (structure by analogy)"]}, "unpaired_electrons": {"0": 1, "-1": 0}, "capture_of_a_carrier": {"charge_before": 0, "captures": "electron", "zero_phonon_line_eV": 1.06, "relaxation_energy_eV": 0.67, "mean_phonon_energy_meV": 53, "huang_rhys_factor": 12.7, "classical_barrier_to_nonradiative_capture_eV": 0.06, "emission_peak_if_radiative_eV": null, "emission_width_at_300_K_eV": null}}, "ground_state": {"method": "r²SCAN", "program": "our DFT code", "energy_above_hull_meV_per_atom": 2, "magnetic_order": "none"}, "notes_on_the_results": {"notes": ["Aligned by the mean electrostatic potential, HSE06's valence-band top lies 0.92 eV below r²SCAN's, and its conduction-band bottom 0.35 eV above r²SCAN's, whose gap is 1.02 eV with the supercell's settings. These values leave out spin–orbit coupling, which narrows the ground state's gap by 0.05 eV. Unless it is said below, a deep level stays put while those edges move, so its depth changes by that edge's shift.", "At the level (0/−1) the hole is localised on a single Ag (one with 4 O neighbours). Its energy is taken from the orbital that it empties, in the distorted cell with that orbital filled, since r²SCAN would spread it out, and moves with the valence-band top from r²SCAN to HSE06. It isn't known whether the defect can turn positive, since no starting structure put a second hole into the first one's distortion.", "At a charge of −1, it has 4 O at 1.96 Å, where As had 4 O at 1.69 Å. At a charge of 0 the defect has the localised hole. 70% of its orbital is on one Ag, with 9% on one O nearby. The Ag's 4 bonds to O, of 2.33 to 2.47 Å, shorten by between 0.05 and 0.19 Å.", "By these energies the crystal can't form from O₂ at 1000 K and 1 bar (−1.10 eV for O), so, of the growths that its competing phases allow, the one that needs the least of that gas is taken, whether or not it is the best. These energies put the crystal 2 meV per atom above its competing phases of other formulas, which is within the functional's error, so it is taken as level with them, which narrows the chemical potentials' range or fixes them.", "At a charge of 0 the defect can capture an electron from the conduction-band bottom, which frees 1.06 eV. The atoms then move, by 3.0 amu^½ Å in mass-weighted distance, and give 0.67 eV to phonons, so the emission peaks at 0.39 eV. Of that relaxation, 0.26 eV is the correction for the cell's size, mostly for the ions' polarisation beyond it. The motion and its forces are only those within the cell. By the forces that set off that motion, the phonons' mean energy is 53 meV, and so the Huang–Rhys factor is 13. That makes the band 0.44 eV wide at half its height in the cold, and 0.50 eV at 300 K. The two states' parabolas cross 0.06 eV up, which is the classical barrier to capture without light. Any error in HSE06's gap passes into these energies. Stiff modes rule the phonons' mean energy, so the Huang–Rhys factor is a lower bound. By these energies so much of what the capture frees goes to phonons that it would hardly give light, so its peak and width are only for information. In our tests in GaN, this method's emission peaks were 0.15 to 0.9 eV too low.", "By this method a hole also traps itself in the perfect crystal, by 0.68 eV, so no more than the rest of its depth binds it to the defect.", "With the Fermi level at the valence-band top, the formation energy is 4.83 eV at a charge of +1. By these runs that charge is never stable, and in a larger cell the defect may not keep it."]}, "run_times": {"this_property": ["Our DFT code, r²SCAN single point (16 atoms, 45 k-points): 6 s on 4 vCPUs (AMD EPYC).", "Our DFT code, HSE06 single point with band energies (16 atoms, 84 k-points, bands at 2 k-points): 1.9 min on 16 vCPUs (AMD EPYC).", "Our DFT code, r²SCAN single point with band energies (16 atoms, 100 k-points, bands at 4 k-points): 13 s on 4 vCPUs (AMD EPYC).", "Our DFT code, r²SCAN DFPT Γ-point phonons, permittivity and Born charges with their ground state (16 atoms, 120 k-points, further k-points of its own for the field's response): 1.8 min on 16 vCPUs (AMD EPYC).", "pydefect, finite-size charge corrections, 19 runs: 2 to 3 s each on 4 vCPUs, summing to 42 s.", "Its runs, timed or not, include those on the perfect crystal, and any on an element, but not those behind its hull of competing phases."]}}